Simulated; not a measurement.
{"formula": "VPdB", "space_group": "Cmcm", "property": "orbital make-up of the electronic states", "method": {"name": "r²SCAN, with Löwdin's projections of the states", "program": "our DFT code", "known_error": "In our tests on 61 crystals, our DFT code and VASP agreed within 0.05 eV on a centre and 1 point on a share nine times in ten, but another choice of orbitals often changes a share by 10 to 60% of itself, and typically moves a centre by 0.1 eV, or by 0.3 for an early metal's d and 0.7 for a metal's p."}, "notes": ["Our DFT code projects the states on free atoms' orbitals, made orthogonal by Löwdin's method, and our own script averages over energy, so counts and shares are approximate.", "A shell's centre is the mean energy of the middle 80% of its filled states, over all its element's atoms, and its marks are the means around their 10% and 90% points. Its count includes its share of the bonds, so a formally empty shell has one too.", "Energies are from the Fermi level, and states are counted down to −12 eV, or −17 for V 3d and B 2p. A shell may have gaps between its marks, so its centre is a mean and needn't be a level. Weight in a distant band can pull a mark far out, and the centre too.", "Densities of states are of both spins, and are converged to about 5%, except beside narrow peaks and in dips. Those at the Fermi level are averaged over about 0.1 eV, so beside a steep edge they take in its tail.", "The rest of the states lies in shells that aren't named, such as most elements' outer s, or in no orbital, as between the atoms. Most metals' empty p shells aren't projected on, so their neighbours' counts and shares take in part of that weight."], "structure": {"cell": {"a": 3.069, "b": 14.609, "c": 2.956}, "sites": [["V", "4c", 0, 0.0796, 0.25], ["Pd", "4c", 0, 0.3116, 0.25], ["B", "4c", 0, 0.4693, 0.25]], "relaxed_in": "r²SCAN", "starting_structure": "a calculated one from the Alexandria database"}, "values": {"filled_shells": {"V 3d": {"electrons_per_atom": 3.8, "centre_eV": -2.64, "lower_mark_eV": -6.1, "upper_mark_eV": -0.3}, "Pd 4d": {"electrons_per_atom": 9.2, "centre_eV": -3.33, "lower_mark_eV": -5.1, "upper_mark_eV": -1.2}, "B 2p": {"electrons_per_atom": 2.6, "centre_eV": -5.09, "lower_mark_eV": -9.3, "upper_mark_eV": -2.0}}, "states_at_the_fermi_level_per_eV_per_atom": 0.66, "mean_states_per_eV_per_atom_in_ranges_from_the_fermi_level": {"−1.5 to 0 eV": 0.65, "−0.3 to 0 eV": 0.63, "0 to 0.3 eV": 0.64, "0 to 1.5 eV": 0.78}, "shares_at_the_fermi_level_percent": {"V 3d": 69, "Pd 4d": 19, "B 2p": 4, "the rest": 8}, "states_at_the_fermi_level_per_eV_per_atom_of_its_element": {"V 3d": 1.38, "Pd 4d": 0.37, "B 2p": 0.077}}, "ground_state": {"method": "r²SCAN", "program": "our DFT code", "energy_above_hull_meV_per_atom": 74, "magnetic_order": "none"}, "notes_on_the_results": {"notes": ["Within 1.5 eV of the Fermi level the density of states, per eV and atom and averaged over about 0.1 eV, is highest (1.22) at +1.15 eV. It stays above half of that from −0.18 to +1.38 eV. Within 1.5 eV of the Fermi level it is lowest (0.43) at −0.45 eV."]}, "run_times": {"this_property": ["Our DFT code, r²SCAN single point with density of states (6 atoms, 12×12×12 k-mesh, 22×22×22 k-mesh for the density of states): 21 s on 16 vCPUs (AMD EPYC)."]}}